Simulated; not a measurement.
{"material": "amorphous SiO₂/largely crystalline HfO₂ with an oxide layer of 50% Dy and 50% Sr", "family": "dipole layers between amorphous silica and largely crystalline hafnia", "design": {"dopant": "Dy", "codopant": "Sr", "share": 50}, "added_cations_1e14_per_cm2": {"Dy": 3.63, "Sr": 3.63}, "method": "Learned potentials made this structure. NEP89 quenched the two films, and PET-MAD relaxed them, and then, with every mass set to 25 u, melted the middle of the stack at 5000 K, held it at 3200 K for 4.5 ps, cooled it to 1400 K in 9 ps and then to 100 K, and relaxed it. r²SCAN in our DFT code at 500 eV (PAW, Γ point, dipole correction) then relaxed it for up to 12 steps, towards 0.12 eV/Å. Atoms tagged 0 stayed where the potentials put them, and those tagged 2 moved as one body. The undoped stacks' and crystalline oxides' values were calculated beforehand in our DFT code, with the same PAW files. A threshold shift is the vacuum step of a blank, which is the same stack with a layer of HfO₂, less this stack's. The learned potential is poor for open 4f shells, so it melted Y in place of Dy, and only the DFT relaxation tells the two apart. There Dy is trivalent, with its 4f electrons held in the core, so their levels are left out of the gap.", "check_against_measurements": "This method missed its check: for six elements, differences between mean shifts were 0.32 V off, where 0.25 was allowed and predicting no change gives 0.44. That supports a large change's direction, and not its size. The other quantities are unchecked. Measured with Dy alone, in other stacks: about −0.25 V from a 1 nm cap, of which an unknown share reached the interface (Van Elshocht et al., Journal of Vacuum Science and Technology B 27, 209, 2009). Measured with Sr alone, in other stacks: the most negative of five caps of unknown dose (Kirsch et al., Applied Physics Letters, 2008), whose shifts were 0.25 to 0.6 V in size (Sivasubramani et al., VLSI Symposium 2007).", "limits": "There is no silicon channel, gate metal or fixed charge, and the layer was put at the interface by hand. The potentials have no explicit long-range electrostatics. PET-MAD's energies favour large dipoles more than r²SCAN's do, so it probably exaggerates differences between layers. The slab's free faces can set its gap. The melt's height is fixed by an assumed volume for each oxide, which the added thickness mostly repeats.", "note": "This is one small glass. Its step scatters from glass to glass by 0.6 to 1.2 V, depending on the layer, so only the mean of many is a prediction. A state's shares are as our DFT code divides it among the atoms, and another division would give other shares.", "caution": "Some of these results are doubtful; see the notes after them.", "zero_of_the_shifts": "The blank only adds HfO₂ to HfO₂, which should shift nothing, yet its vacuum step lies 0.26 ± 0.05 V from that of the stack with no layer, for an unknown cause. So the zero of these shifts is unsure by about that much, and those from the blank were mostly more negative than the measured ones.", "threshold_shift_of_all_cells_V": {"mean": -0.905, "standard_error": 0.085, "cells": 127, "mean_from_the_stack_with_no_layer": -0.65}, "r2SCAN": {"vacuum_step_hafnia_less_silica_eV": -1.66, "slab_gap_eV": 3.661, "highest_filled_state_shares": {"Si": 0.01, "O": 0.91, "Hf": 0.01, "Sr": 0.03, "Dy": 0.04}, "lowest_empty_state_shares": {"Si": 0.0, "O": 0.39, "Hf": 0.61, "Sr": 0.0, "Dy": 0.0}, "threshold_shift_V": 0.187, "largest_force_left_eV_per_angstrom": 2.348, "dopants": {"Dy": {"effective_coordination_number": 5.22, "oxygen_bond_angstrom": 2.262, "share_of_its_oxygens_on_Si": 0.39, "share_of_its_oxygens_on_Hf": 0.61}, "Sr": {"effective_coordination_number": 4.62, "oxygen_bond_angstrom": 2.482, "share_of_its_oxygens_on_Si": 0.53, "share_of_its_oxygens_on_Hf": 0.47}}, "Si_O_Si_bridges": 42, "oxygens_on_one_Si": 11, "O_O_bonds": 0}, "structure_from_the_learned_potentials": {"cell_angstrom": [10.5, 10.5, 29.0], "elements": "Si Si O O O O O Si O O Si O O O Si O O O Si O O Si Si O O O O Si O O O O Si O Si O Si O Si O O O O O Si O Si Si Si O O Si Si O O O O O O Si O O O O O Si O Si Si O Si O O O O Hf O Hf Hf Hf O O O O O O Hf Hf Hf O O O Hf Hf Hf O O O O O Hf O O O O Hf Hf O O Hf O Hf O O O Hf Hf O O O Hf Hf O O Hf O Hf Hf O Hf O Hf O O O O O O O O O O O O Sr Sr Sr O Sr Dy O O Dy O O O O Dy O O Dy O", "tags": "000111010100000011001001000110110001111011011111100000000101101100010110222122122112112112122112112122221111222212121212121111222122111111112222111111111111111111", "positions_angstrom": [[7.484, 8.54, 6.141], [7.099, 0.85, 6.13], [1.597, 6.34, 5.799], [6.734, 8.725, 13.399], [5.42, 3.904, 11.954], [8.504, 0.063, 11.365], [4.735, 9.194, 8.808], [1.422, 8.055, 11.093], [6.748, 2.186, 5.263], [0.088, 8.983, 11.018], [2.865, 2.581, 6.266], [6.34, 3.605, 7.374], [8.898, 7.745, 6.188], [1.711, 3.65, 5.829], [1.023, 4.974, 6.44], [5.766, 0.5, 7.029], [4.737, 6.457, 11.812], [8.281, 2.916, 13.369], [5.43, 6.338, 5.904], [4.28, 2.982, 5.626], [7.158, 2.337, 10.802], [6.027, 9.98, 8.28], [9.657, 0.68, 7.96], [10.149, 2.653, 11.494], [5.428, 6.012, 7.52], [2.886, 7.628, 7.756], [1.308, 4.886, 8.042], [5.902, 3.287, 10.501], [1.197, 6.584, 10.381], [9.919, 5.189, 6.248], [6.666, 0.199, 9.538], [0.231, 3.815, 13.995], [6.574, 5.019, 8.156], [10.076, 2.051, 8.754], [5.82, 3.424, 5.833], [1.777, 2.695, 10.068], [7.07, 0.715, 10.995], [4.182, 9.5, 13.54], [4.078, 4.998, 11.711], [6.456, 7.503, 5.475], [4.673, 2.436, 9.842], [10.183, 4.536, 9.8], [7.07, 8.876, 7.689], [1.787, 8.018, 12.63], [7.082, 4.025, 13.501], [6.429, 4.643, 9.717], [9.923, 2.657, 13.098], [5.685, 9.972, 13.459], [9.127, 9.324, 10.436], [3.097, 2.569, 7.865], [2.08, 8.963, 5.669], [1.762, 10.338, 6.5], [2.645, 7.499, 6.151], [8.332, 1.097, 7.149], [2.472, 10.2, 7.944], [7.482, 9.965, 5.329], [10.321, 6.966, 8.199], [2.566, 8.772, 10.163], [4.007, 6.961, 5.462], [0.515, 5.797, 9.163], [6.059, 0.456, 14.711], [2.395, 1.121, 5.745], [9.39, 9.966, 8.967], [3.516, 4.567, 10.199], [0.201, 0.15, 6.829], [9.241, 6.435, 7.078], [7.943, 5.784, 7.769], [0.156, 2.97, 9.992], [3.154, 8.936, 8.677], [8.135, 8.075, 10.524], [3.21, 3.102, 9.424], [5.884, 4.93, 5.177], [5.51, 4.112, 21.807], [5.512, 7.613, 21.8], [8.037, 0.619, 22.001], [0.485, 7.582, 19.712], [8.034, 7.617, 21.998], [4.253, 0.612, 23.384], [5.244, 0.602, 19.668], [9.503, 4.115, 23.396], [2.783, 7.609, 21.991], [3.396, 2.268, 14.34], [4.156, 5.854, 19.56], [0.263, 0.625, 21.803], [2.56, 5.478, 15.731], [1.515, 5.86, 20.247], [4.255, 4.11, 23.389], [7.736, 2.321, 18.293], [2.507, 2.382, 18.072], [5.543, 2.364, 23.764], [6.613, 4.117, 18.092], [0.259, 4.113, 21.813], [9.503, 7.616, 23.385], [7.948, 5.727, 18.375], [0.238, 4.33, 19.754], [3.104, 2.358, 23.819], [9.632, 9.027, 19.329], [6.626, 2.376, 20.122], [0.295, 9.367, 23.747], [6.518, 0.625, 18.021], [1.672, 9.363, 22.28], [0.261, 7.611, 21.802], [2.787, 0.616, 21.994], [3.104, 9.36, 23.805], [9.175, 3.732, 18.643], [0.268, 0.403, 19.676], [5.187, 4.081, 19.591], [4.036, 2.278, 19.704], [8.354, 5.871, 23.817], [9.507, 0.617, 23.387], [5.514, 0.623, 21.805], [1.668, 2.363, 22.293], [1.461, 7.39, 17.965], [5.543, 9.364, 23.752], [1.316, 4.386, 18.113], [6.919, 5.865, 22.289], [2.243, 3.825, 14.559], [8.035, 4.116, 22.01], [8.426, 2.317, 16.425], [3.105, 5.866, 23.815], [5.322, 7.601, 19.461], [6.922, 9.367, 22.288], [1.147, 2.394, 19.99], [7.028, 7.59, 18.239], [7.954, 9.516, 18.348], [3.834, 1.048, 17.28], [4.252, 7.61, 23.379], [1.667, 5.86, 22.292], [8.356, 9.366, 23.816], [2.95, 5.832, 17.751], [0.294, 5.867, 23.764], [6.919, 2.367, 22.295], [4.247, 9.395, 19.383], [8.959, 0.893, 19.001], [6.687, 9.425, 20.134], [1.4, 0.575, 18.1], [6.652, 5.79, 20.117], [4.198, 7.447, 17.598], [1.504, 9.325, 20.2], [9.527, 6.104, 19.571], [8.356, 2.365, 23.823], [5.543, 5.864, 23.756], [0.295, 2.362, 23.766], [2.784, 4.112, 22.007], [2.025, 10.474, 13.672], [8.437, 0.388, 14.864], [3.449, 7.284, 14.096], [3.02, 4.802, 12.907], [10.454, 7.681, 15.994], [5.039, 2.051, 15.667], [1.569, 2.798, 16.242], [1.99, 8.966, 15.579], [2.857, 9.403, 17.464], [7.526, 5.444, 13.004], [5.96, 0.386, 12.099], [9.078, 5.71, 16.704], [6.1, 3.716, 14.673], [6.818, 7.165, 11.934], [3.919, 3.961, 17.78], [8.777, 9.306, 16.6], [10.046, 3.754, 16.423], [10.359, 1.256, 13.722]]}, "structure_after_r2SCAN": {"cell_angstrom": [10.5, 10.5, 29.0], "elements": "Si Si O O O O O Si O O Si O O O Si O O O Si O O Si Si O O O O Si O O O O Si O Si O Si O Si O O O O O Si O Si Si Si O O Si Si O O O O O O Si O O O O O Si O Si Si O Si O O O O Hf O Hf Hf Hf O O O O O O Hf Hf Hf O O O Hf Hf Hf O O O O O Hf O O O O Hf Hf O O Hf O Hf O O O Hf Hf O O O Hf Hf O O Hf O Hf Hf O Hf O Hf O O O O O O O O O O O O Sr Sr Sr O Sr Dy O O Dy O O O O Dy O O Dy O", "tags": "000111010100000011001001000110110001111011011111100000000101101100010110222122122112112112122112112122221111222212121212121111222122111111112222111111111111111111", "positions_angstrom": [[7.484, 8.54, 6.141], [7.099, 0.85, 6.13], [1.597, 6.34, 5.799], [6.662, 8.509, 13.173], [5.242, 4.183, 11.804], [8.363, -0.013, 11.433], [4.735, 9.194, 8.808], [1.384, 8.055, 11.118], [6.748, 2.186, 5.263], [-0.011, 8.922, 11.083], [2.865, 2.581, 6.266], [6.34, 3.605, 7.374], [8.898, 7.745, 6.188], [1.711, 3.65, 5.829], [1.023, 4.974, 6.44], [5.766, 0.5, 7.029], [4.627, 6.633, 11.54], [8.731, 3.116, 13.578], [5.43, 6.338, 5.904], [4.28, 2.982, 5.626], [6.994, 2.284, 11.091], [6.027, 9.98, 8.28], [9.657, 0.68, 7.96], [10.122, 2.435, 11.366], [5.428, 6.012, 7.52], [2.886, 7.628, 7.756], [1.308, 4.886, 8.042], [5.864, 3.332, 10.602], [1.173, 6.586, 10.384], [9.919, 5.189, 6.248], [6.738, 0.317, 9.428], [0.686, 3.595, 13.678], [6.574, 5.019, 8.156], [10.076, 2.051, 8.754], [5.82, 3.424, 5.833], [1.81, 2.72, 10.078], [6.927, 0.65, 10.975], [4.192, 9.41, 13.709], [3.984, 5.161, 11.431], [6.456, 7.503, 5.475], [4.653, 2.507, 9.868], [10.201, 4.522, 9.833], [7.07, 8.876, 7.689], [1.716, 7.905, 12.654], [7.872, 4.378, 14.17], [6.544, 4.601, 9.72], [10.164, 2.537, 12.96], [5.662, 9.818, 13.275], [9.063, 9.304, 10.442], [3.097, 2.569, 7.865], [2.08, 8.963, 5.669], [1.762, 10.338, 6.5], [2.645, 7.499, 6.151], [8.332, 1.097, 7.149], [2.472, 10.2, 7.944], [7.482, 9.965, 5.329], [10.321, 6.966, 8.199], [2.498, 8.781, 10.146], [4.007, 6.961, 5.462], [0.522, 5.794, 9.167], [6.4, 0.358, 14.303], [2.395, 1.121, 5.745], [9.397, 9.999, 9.016], [3.432, 4.708, 9.926], [0.201, 0.15, 6.829], [9.241, 6.435, 7.078], [7.943, 5.784, 7.769], [0.201, 2.958, 9.937], [3.154, 8.936, 8.677], [8.057, 8.063, 10.462], [3.216, 3.153, 9.378], [5.884, 4.93, 5.177], [5.653, 3.188, 21.177], [5.656, 6.688, 21.17], [8.181, -0.305, 21.371], [0.466, 6.668, 19.113], [8.178, 6.693, 21.368], [4.397, -0.312, 22.754], [5.306, -0.223, 18.979], [9.646, 3.19, 22.766], [2.927, 6.685, 21.361], [4.089, 2.296, 14.059], [4.328, 4.97, 19.175], [0.406, -0.299, 21.173], [2.797, 5.023, 15.498], [1.658, 4.937, 19.556], [4.398, 3.186, 22.76], [7.896, 1.337, 17.766], [2.701, 1.52, 17.536], [5.687, 1.44, 23.134], [6.666, 3.081, 17.436], [0.402, 3.188, 21.183], [9.647, 6.691, 22.755], [8.026, 4.741, 17.599], [0.325, 3.394, 19.11], [3.247, 1.434, 23.189], [9.724, 8.153, 18.759], [6.741, 1.446, 19.524], [0.438, 8.443, 23.117], [6.71, -0.363, 17.449], [1.815, 8.439, 21.65], [0.405, 6.687, 21.173], [2.931, -0.309, 21.364], [3.248, 8.436, 23.175], [9.275, 2.806, 18.019], [0.405, -0.475, 19.069], [5.332, 3.199, 19.057], [4.13, 1.492, 19.275], [8.497, 4.946, 23.188], [9.65, -0.308, 22.758], [5.658, -0.302, 21.175], [1.811, 1.438, 21.663], [1.488, 6.525, 17.429], [5.686, 8.439, 23.122], [1.377, 3.439, 17.465], [7.063, 4.941, 21.66], [2.664, 3.573, 14.208], [8.178, 3.192, 21.38], [8.464, 1.352, 15.89], [3.248, 4.941, 23.186], [5.53, 6.75, 18.945], [7.065, 8.443, 21.658], [1.275, 1.504, 19.41], [7.16, 6.632, 17.568], [8.08, 8.56, 17.688], [4.131, 0.236, 17.051], [4.396, 6.686, 22.75], [1.81, 4.936, 21.662], [8.5, 8.442, 23.186], [2.986, 5.012, 17.548], [0.437, 4.943, 23.134], [7.063, 1.442, 21.665], [4.398, 8.53, 19.028], [9.118, -0.034, 18.438], [6.863, 8.421, 19.51], [1.476, -0.195, 17.459], [6.851, 4.817, 19.463], [4.252, 6.627, 17.298], [1.645, 8.414, 19.505], [9.626, 5.179, 18.787], [8.499, 1.441, 23.194], [5.686, 4.94, 23.126], [0.439, 1.438, 23.137], [2.927, 3.187, 21.377], [2.214, 10.465, 14.329], [8.622, -0.51, 14.202], [3.584, 7.145, 13.894], [2.95, 4.88, 12.646], [10.735, 6.749, 15.187], [5.563, 1.95, 15.476], [1.941, 1.903, 15.588], [2.062, 8.288, 15.391], [2.856, 8.445, 17.331], [7.952, 5.73, 13.37], [5.685, 0.034, 11.772], [9.008, 4.604, 15.882], [6.487, 3.882, 14.838], [6.833, 6.906, 11.775], [4.036, 3.179, 17.291], [8.968, 8.346, 15.971], [10.233, 2.629, 15.745], [10.402, 1.198, 13.794]]}, "notes_on_the_results": {"known_limit": "Where our DFT code holds a lanthanide's 4f shell in the core, it uses pslibrary's PAW files with an added f projector. That projector was set by agreement with VASP, so a repeat in VASP isn't wholly independent. "}, "run_times": ["melt and quench of 2 cells with the learned potential PET-MAD, 64 runs (162 atoms): 2,756 to 5,917 s each on 4 vCPUs (AMD EPYC, Intel Xeon).", "r²SCAN relaxation in our DFT code, 128 runs (162 atoms): 117 to 657 s each on 16 vCPUs (AMD EPYC, Intel Xeon).", "HSE06 single point in our DFT code, 3 runs (162 atoms): 577 to 1,061 s each on 16 vCPUs (AMD EPYC, Intel Xeon)."]}